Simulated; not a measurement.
{"formula": "LaAgI4", "space_group": "C2/m", "property": "spin–orbit splittings at the band edges", "method": {"name": "r²SCAN with spin–orbit coupling", "program": "dft", "known_error": "In our tests on 11 semiconductors with no atom heavier than tellurium, r²SCAN's split-off energies were typically 5% under the measured ones (in Carrier and Wei, arXiv:cond-mat/0403409), while its gaps are usually too narrow, and its spin splittings have had only one test against measurement (Sakano et al., arXiv:1205.3005)."}, "notes": ["The bands, and so the gap, were made self-consistent with spin–orbit coupling, with no atom moved.", "The crystal has an inversion, which with time reversal keeps every level twofold, so no band's spins are split.", "Coordinates of k are in the reciprocal axes of the conventional cell.", "The remaining notes are on the crystal's structure and ground state.", "r²SCAN+rVV10 puts Cu's and Ag's filled d levels too high, so such a compound's gap is typically 1 to 2 eV too narrow, and can close."], "structure": {"cell": {"a": 15.804, "b": 4.507, "c": 7.439, "beta": 116.34}, "sites": [["Ag", "2a", 0, 0, 0], ["La", "2d", 0, 0.5, 0.5], ["I", "4i", 0.1353, 0, 0.469], ["I", "4i", 0.3777, 0, 0.0344]], "relaxed_in": "r²SCAN+rVV10", "starting_structure": "a calculated one from the Alexandria database"}, "values": {"r²SCAN_gap_without_the_coupling_eV": 2.02, "r²SCAN_gap_with_the_coupling_eV": 1.96, "valence_top_at": "zone-boundary point k = (1, 0, −0.5)", "conduction_bottom_at": "zone-boundary point k = (1, 0, 0)", "valence_spin_splitting_meV": 0, "valence_spin_splitting_coefficient_α_eV_Å": 0, "conduction_spin_splitting_meV": 0, "conduction_spin_splitting_coefficient_α_eV_Å": 0}, "ground_state": {"method": "r²SCAN+rVV10", "program": "dft", "energy_above_hull_meV_per_atom": 70, "magnetic_order": "none"}, "notes_on_the_results": {"notes": ["Without the coupling, neither edge is a threefold level that lies clear of the other bands, so no split-off energy is given."]}, "run_times": {"this_property": ["r²SCAN single point, 2 runs (6 atoms): 12 s (45 k-points) and 23 s (160 k-points) on 4 vCPUs (Intel Xeon).", "r²SCAN single point with band energies, 2 runs (6 atoms, 45 k-points): 17 s (bands at 34 k-points) and 31 s (bands at 104 k-points) on 4 vCPUs (Intel Xeon).", "r²SCAN+SOC single point with band energies (6 atoms, 45 k-points, with a search for the band edges over many further k-points): 13 s on 16 vCPUs (Intel Xeon).", "Together these used 9.0 vCPU-minutes."]}}